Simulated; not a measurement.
{"film": "Mo3Si", "face": "Mo₃Si(110)", "precursor": "MoI4", "co_reactants": ["SiH3Cl"], "about": "A calculated cycle of thermal atomic layer deposition (ALD), in growth on one face of the film itself, so it says nothing of nucleation on another material. Its values are calculated, and use a measurement only where they say so. The precursor and the process may never have been tried, and volatility wasn't calculated. * marks an adsorbed species, (g) a gas and (s) a solid. Formulas show which atoms are joined, and no multiple bonds.", "caveat": "In rev-vdW-DF2's tests of this slab with Cl, CO and an adatom, a finer k-mesh than the energies' moved an energy of adsorption by up to 0.008 eV (0.5%), a wider cell (where the site was the same) by 0.005 eV (0.3%), and more held layers by 0.05 eV (3.1%), where the percentages are of those energies' mean size.", "series": ["Thermal ALD on Mo₃Si(110) with SiH3Cl, in which the metal's precursor changes", "Thermal ALD on Mo₃Si(110) from MoI4, in which the co-reactant changes", "Thermal ALD from MoI4 and SiH3Cl, in which the film or its face changes"], "conditions": "MoI4 at 10 Pa for 2 s, then SiH3Cl at 100 Pa for 10 s, each followed by 5 s in vacuum.", "method": {"slab": "The slab was cut from the crystal at rev-vdW-DF2's lattice (a = 4.891 Å), and is 6.7 Å thick, with its lowest 44% of atoms held and Si outermost. In rev-vdW-DF2 it had the lowest surface energy of 15 endings of 5 low-index faces that aren't polar, each in its smallest cell, at chemical potentials midway between those of the film's equilibria with its two neighbouring solids.", "dft": "Plane-wave PAW DFT in our DFT code. Each adsorbed fragment and each step was calculated alone on a slab about 11 to 14 Å wide. Learned potentials proposed poses and paths, and rev-vdW-DF2 gave the structures and the adsorbates' harmonic vibrations. r²SCAN+rVV10, optB88-vdW and RPBE are single points on those. optB88-vdW is close kin to rev-vdW-DF2, so their agreement shows little. RPBE has no dispersion, and can leave a molecule unbound on those structures, which acts as a false barrier to its landing, so its kinetics means little for bulky precursors.", "network": "The steps were listed by rule: the loss of each ligand, the scissions of small fragments, chosen transfers of H and of ligands, and the ways to volatile products. A step outside that list may be faster. A metal complex or silane that any of our cycles doses is taken only in the pose in which it lands, even where a step makes it on the face. Some have a form that is lower by 0.2 to about 2 eV, so such a step can be far too slow.", "rates": "Harmonic transition-state theory, on the adsorbates' own modes less a saddle's lowest, with those under 50 cm⁻¹ raised to that, and ideal gases with their full entropy. There's no tunnelling, and equivalent paths count once. Diffusion and a molecule's landing in its adsorbed state are assumed to have no barrier. An atom joins or leaves a solid, with no barrier, as a bare adatom. On a flat face a lone one usually lies well above the solid, so the last ligand may leave more easily at a real step or island. A metal atom can also do so with one of the face's O, as at a kink, and in a further run with one halogen. Either can give etching, which may or may not be real. Where DFT's layers of a compound film's own elements, or of Al or Zn, gather into islands, atoms also pass straight between those and the solids, which can speed etching as well as growth, though a step's values are a lone adatom's. Other atoms first have to leave theirs.", "simulation": "Our own mean-field rate equations, with 15 sites a nm² and nothing fitted to measurements, ran from the clean face for up to 100 cycles. Residues can go on building up for thousands, so even a growth that isn't marked as still changing may later fall, or stop. By-products never return, one with a metal, Si or B but no C or H leaves no faster than its vapour pressure in that functional allows (where it isn't also a reactant, and the calculated solids and 100 Pa of O2 can make it up; RPBE's is often many powers of ten above the others', and can give false etching), and the face keeps its structure. In a cycle, residues stay on top and block the face, and a solid that their chemical potentials favour is only noted. The precursor was also run by itself, on the steps that all its cycles on this face share, and once more with its metal's carbides, nitrides, oxides and phosphides free to grow and one atomic layer of the film within reach. Any carbon of its own can also become graphite, with no barrier, in a third such run, and in no other. In those three its own O, and its N except on a nitride, are crowded as its other fragments are. No other solid has a surface of its own, so the model can miss the growth of an oxide that ends a real window. The cycles ended sooner only where they repeated exactly, or were very slow to integrate. Any others are marked as still changing if their deposit varied by over 5% plus 0.005 atoms a nm² in the last 30, unless they swing. A swing's mean can depend on the time steps. The metal and each calculated compound of the film's two elements can grow, with no barrier to nucleation or to mixing, though a bare metal atom reaches a compound only through its pure solid, and one atomic layer of the earlier film can react in each cycle, or in the whole of a reactant's run by itself. Many windows rest on that depth. Si or B that nothing takes up stays adsorbed, so its dose limits itself by assumption. Bare foreign adatoms that are under 1e-20 a site name no solid, unless the face also holds islands of them, or bare carbon chains.", "crowding": "A fragment's binding weakens as in DFT's layers of it, or of one with the same two or more atoms other than H, and steeply beyond the densest, which a small cell can make too sharp for a large ligand. Any other, and NH3, is raised by the layer's spreading pressure times its van der Waals footprint, and if it's volatile by at most its binding. Any attraction in DFT's layers is left out, unless single atoms gather into islands. A gas with a calculated vapour pressure counts as volatile above 1e-4 Pa, a sharp switch that can itself start or stop the growth. Only this cycle's own layers lend their curves, so another cycle on this face may crowd the same fragment differently. A molecule that may lie on top of the layer takes almost no room, so one that evaporates slowly can pile up past a layer. A metal complex's saddle is raised as its reactants are, and any other by the mean of its two sides. There are no hydrogen bonds between unlike species, so NH3 and H2O are hindered too much. In 5678 of our rev-vdW-DF2 calculations of a fragment or a saddle in a layer of another, made after this rule was chosen, the mean rise was 0.52 eV, and 0.80 eV by this rule, whose mean error was 0.50 eV (77% of the rises' mean size). 40% of those layers were of O, CO, Cl or F, and 75% on pure metals. A full layer can jam, since a step's products need their whole size in it, which can give a false lack of growth. Growth can be very sensitive to those sizes: making one residue 7% smaller cut one cycle's a hundredfold, and giving fragments that differ only in H their own sizes, in place of one, moved some onsets by over 200 K, in several functionals alike. The model also assumes that H crowds only H, that bare metal atoms crowd only each other, that a co-reactant's own O, N, halogen, Si, B, Al or Zn species crowd only each other (but for O beside a halide or oxide precursor), and that all the rest crowd each other. In DFT's layers those groups do crowd each other. The assumption stands in for a real layer's defects and for reactions on top of it, so the groups' amounts can add up to more than a real face holds. One further run has a single group."}, "checks_against_measurements": ["This model missed our pass mark against published processes (70% of each outcome right, and temperatures within 50 K, better than guessing their median and 75% in order). So did an earlier version, whose cases guided its changes. It ran at its own doses, on flat faces, and is fitted to no case, but wasn't built blind to any. Growth counted, self-limited or not, at any temperature that the paper tried, unless one foreign solid stayed favoured. The figures are rev-vdW-DF2's. Its new cases are too few for a pass. Of 6 processes that grew the metal, it grew it in 3, but all of those are just old cases with one more dose. In 6 that grew an oxide or a nitride, it grew no metal, but nothing else either. For 7 precursors, its temperatures of decomposition were a mean 219 K from the published ones (42% of the absolute temperature; +162 K with its sign), or 120 K (23%; +40 K) if their carbon can become graphite, against 85 K for guessing their median. Many of the published ones are only upper bounds, and one is disputed. On the old cases, which are no test of the changes, it grew the metal in 19 of the 24 that did (RPBE in 4, and rev-vdW-DF2 in 2 if every adsorbate crowds every other), and wrongly in 3 of the 11 that didn't. It was off by 78 K (16%; +58 K) in 18 lowest reported temperatures of growth, against 47 K for guessing, and by 267 K (50%; +255 K) in 8 of decomposition, or 126 K (24%; +37 K) with graphite, against 86 K. Temperatures outside 50 to 650 °C count as those ends, and without graphite 9 of the 15 precursors didn't decompose below 650 °C. Most of the processes that grew the metal burn the ligands of Ru, Rh or Ir, and none confirms the model's growth from a chloride, or of a silicide or an aluminide.", "Against the tabulated enthalpies of 26 whole reactions of 12 precursors (halides, carbonyls and RuO₄), for each molecule of precursor, the mean absolute error was 1.57 eV (47% of the mean size) in rev-vdW-DF2, 1.59 (47%) in r²SCAN+rVV10, 1.94 (57%) in optB88-vdW and 1.76 (52%) in RPBE. Every one was too far uphill in every method, so the methods' spread doesn't show this error. VASP repeated three of them in all but RPBE, and was a further 0.05 to 0.36 eV uphill (2% to 13% of the error). In rev-vdW-DF2, 93 differences between them of over 0.3 eV (5.1 on average) were 15% off, and 95% had the right sign. So rev-vdW-DF2 missed our pass mark (0.5 eV and 15%). For 3 that burn two precursors' ligands, the mean absolute error was 5.53 eV (8.9% of the mean size) in rev-vdW-DF2, 4.46 (7.1%) in r²SCAN+rVV10, 5.67 (9.1%) in optB88-vdW and 4.88 (7.8%) in RPBE. So rev-vdW-DF2 missed our pass mark (the same).", "Against 15 barriers of small molecules on Ru, Rh, Ir and NiAl, derived from measurements (three are those of functionals that match molecular beams, one of them RPBE), the mean absolute error was 0.41 eV (46% of the mean size) in rev-vdW-DF2, 0.50 (55%) in r²SCAN+rVV10, 0.35 (39%) in optB88-vdW and 0.16 (18%) in RPBE. On average rev-vdW-DF2 put the 7 from the gas 0.56 eV (77%) too low, the 5 splittings on the surface 0.29 eV (31%) too low and the 3 recombinations 0.28 eV (22%) too high. In rev-vdW-DF2, 29 differences between them of over 0.2 eV (0.87 on average) were 58% off, and 86% had the right sign. So rev-vdW-DF2 missed our pass mark (0.2 eV and 25%, with differences under 50% off and 85% right in sign). RPBE met it. Trends between faces are barely tested. No measured case had a halogen, a precursor or a large ligand, or was on Mo or a silicide.", "Against 9 binding energies of H, O and small molecules on Ru, Rh and Ir, derived from measurements, the mean absolute error was 0.33 eV (29% of the mean size) in rev-vdW-DF2, 0.49 (43%) in r²SCAN+rVV10, 0.33 (29%) in optB88-vdW and 0.29 (25%) in RPBE. In rev-vdW-DF2, all of them were too strong. RPBE's error is mostly that of NH₃ and two alkanes, which it binds too weakly or not at all. In rev-vdW-DF2, 7 differences between them of over 0.2 eV (0.61 on average) were 25% off, and 100% had the right sign. So rev-vdW-DF2 missed our pass mark (0.2 eV and 25%, with differences under 50% off and 85% right in sign). Trends between faces are barely tested. No measured case had a halogen, a precursor or a large ligand, or was on Mo or a compound."], "this_network": {"fragments": 48, "steps": {"with a saddle": 55, "with no saddle on their lowest proposed path": 3, "with an estimated top": 8, "dropped, since a fragment of theirs falls apart by itself": 2}, "layers": 8}, "how_steps_are_given": "Each functional's list is the reaction energy and the barrier (electronic, in eV), and log10 of the rate constant per second at 200, 300 and 400 °C. All are for the bare face, and count from reactants that lie apart, so crowding changes them. A rate is the constant times each reactant's coverage, and a landing's is for one site at its dose's pressure. The bonds and the prefactor are rev-vdW-DF2's, and the prefactor goes with the electronic barrier at 300 °C. The lists of fastest steps rank only scissions, chosen transfers and desorption, and not additions or most other reverse steps, which may be faster.", "cycle": {"simulation": "rev-vdW-DF2's at 125 °C", "outcome": "self-limited growth, off the film's composition", "its last cycle's balance for each Mo atom, to two figures, without traces but with side reactions, which an endless supply of gas can make huge": "MoI4(g) + 6.1 SiH3Cl(g) → MoSi2(s) + 0.056 SiCl2I2(g) + 0.082 SiClI3(g) + 0.64 SiI4(g) + 0.39 SiHCl3(g) + 0.23 SiH2Cl2(g) + 2.1 SiCl2(g) + 0.55 SiI2(g) + 8.7 H2(g)", "doubt": "For its gases to leave at 125 °C, the model's crowding has to weaken their binding: SiI4's by at least 1.0 eV and SiI2's by at least 1.5 eV. On a real face they may stay, or react in another way.", "route": "One closed route along that cycle's net flows, for one unit of MoSi2. Others run beside it, so its net reaction needn't be the balance.", "net": {"reaction": "MoI4(g) + 6 SiH3Cl(g) → MoSi2(s) + SiI4(g) + 3 SiCl2(g) + 9 H2(g)", "electronic energy, and free energy at 200, 300 and 400 °C with each gas at 1 bar, in eV": {"rev-vdW-DF2": [0.4, -3.07, -3.7, -4.34], "r²SCAN+rVV10": [1.75, -1.72, -2.35, -2.99], "optB88-vdW": [1.12, -2.35, -2.98, -3.63], "RPBE": [1.26, -2.21, -2.85, -3.49]}, "agreement": "The functionals agree on the sign at 300 °C, where they differ by up to 1.35 eV, or 45% of its mean size.", "by_other_methods": {"about": "Enthalpy at 298 K, partly from measurement. The gases and the solid's free atoms are in each method, in Gaussians, with rev-vdW-DF2's vibrations. The atoms condense by their elements' measured enthalpies of sublimation (CRC Handbook, 2000), and a compound forms from its elements in rev-vdW-DF2. It has no spin–orbit coupling, whose lowering of a heavy atom would put deposition further downhill. No rate or simulation uses it. Against the tabulated enthalpies of 12 reductions of gaseous halides and oxides by H₂, the mean absolute error was 0.46 eV (20% of the mean size) in ωB97M-V, 0.55 (23%) in ωB97M(2) and 0.35 (15%) in CCSD(T). So ωB97M-V missed our pass mark (0.5 eV and 15%). On the 26 reactions by which the slabs' methods were checked, the mean absolute error was 0.72 eV (21% of the mean size) in ωB97M-V, 0.85 (25%) in ωB97M(2) and 0.32 (9.4%) in CCSD(T). On the 3 that burn ligands, the mean absolute error was 1.68 eV (2.7% of the mean size) in ωB97M-V, 1.68 (2.7%) in ωB97M(2) and 0.32 (2.1%) in CCSD(T) (on the 1 that gave a value). No scored case had Rh or Ir.", "enthalpy_at_25_°C_eV": {"CCSD(T)": -0.07, "ωB97M-V": -0.43, "ωB97M(2)": 0.35}}}, "doses": [{"dose": "MoI4", "sum": "MoI4(g) + 8/5 Si* → 1/5 Mo5Si3(s) + SiI4(g)", "steps": [{"step": "MoI4(g) → MoI4*", "rev-vdW-DF2": [-4.06, 0.0, 3.5, 3.5, 3.4], "r²SCAN+rVV10": [-3.8, 0.0, 3.5, 3.5, 3.4], "optB88-vdW": [-3.94, 0.0, 3.5, 3.5, 3.4], "RPBE": [-2.04, 0.0, 3.5, 3.5, 3.4]}, {"step": "MoI4* → MoI3* + I*, with no saddle by assumption", "note": "Many starts of MoI4* fell apart as they relaxed on the learned potential PET-MAD, so the simulation lets it split and rejoin with no saddle, beside any path that has one. DFT didn't test that.", "reaction_energy_eV": {"rev-vdW-DF2": -0.88, "r²SCAN+rVV10": -0.88, "optB88-vdW": -0.81, "RPBE": -0.79}}, {"step": "MoI3* → MoI2* + I*", "rev-vdW-DF2": [0.12, 0.26, 9.5, 9.9, 10.3], "r²SCAN+rVV10": [0.13, 0.29, 9.2, 9.7, 10.1], "optB88-vdW": [0.12, 0.23, 9.8, 10.2, 10.5], "RPBE": [-0.01, 0.2, 10.1, 10.4, 10.7], "bonds_at_the_saddle": "Mo–I 4.18 Å", "log10_prefactor": 12.2}, {"step": "MoI2* → MoI* + I*", "rev-vdW-DF2": [0.47, 0.5, 7.4, 8.3, 9.0], "r²SCAN+rVV10": [0.5, 0.54, 6.9, 7.9, 8.6], "optB88-vdW": [0.45, 0.47, 7.7, 8.6, 9.2], "RPBE": [0.22, 0.33, 9.2, 9.8, 10.2], "bonds_at_the_saddle": "Mo–I 3.88 Å", "log10_prefactor": 12.7}, {"step": "MoI* → Mo* + I*", "rev-vdW-DF2": [0.73, 0.9, 2.8, 4.5, 5.7], "r²SCAN+rVV10": [0.82, 0.95, 2.3, 4.0, 5.3], "optB88-vdW": [0.76, 0.91, 2.7, 4.4, 5.6], "RPBE": [0.89, 0.99, 1.9, 3.7, 5.0], "bonds_at_the_saddle": "Mo–I 3.90 Å", "log10_prefactor": 12.4}, {"step": "Mo* → Mo(s)", "reaction_energy_eV": {"rev-vdW-DF2": -1.19, "r²SCAN+rVV10": -1.27, "optB88-vdW": -1.19, "RPBE": -1.09}}, {"step": "1/2 Mo(s) + Si* → 1/2 MoSi2(s)", "times": "2", "reaction_energy_eV": {"rev-vdW-DF2": -0.33, "r²SCAN+rVV10": -0.4, "optB88-vdW": -0.3, "RPBE": -0.4}}, {"step": "5/7 MoSi2(s) → 1/7 Mo5Si3(s) + Si*", "times": "7/5", "reaction_energy_eV": {"rev-vdW-DF2": 0.2, "r²SCAN+rVV10": 0.25, "optB88-vdW": 0.17, "RPBE": 0.26}}, {"step": "Si* + I* → SiI*", "rev-vdW-DF2": [0.41, 0.57, 6.0, 7.1, 7.8], "r²SCAN+rVV10": [0.35, 0.51, 6.6, 7.6, 8.2], "optB88-vdW": [0.34, 0.57, 5.9, 7.0, 7.8], "RPBE": [0.11, 0.4, 7.8, 8.6, 9.1], "bonds_at_the_saddle": "Si–I 2.52 Å", "log10_prefactor": 12.1}, {"step": "SiI* + I* → SiI2*", "note": "Its lowest proposed path only rose, with no saddle, so the barrier is a lower bound for that path.", "rev-vdW-DF2": [-0.02, 0.0, 12.6, 12.6, 12.6], "r²SCAN+rVV10": [0.19, 0.23, 10.1, 10.6, 10.8], "optB88-vdW": [-0.04, 0.0, 12.8, 12.7, 12.7], "RPBE": [0.31, 0.35, 8.9, 9.5, 9.9], "log10_prefactor": 12.6}, {"step": "SiI2* + I* → SiI3*", "rev-vdW-DF2": [0.14, 0.3, 9.0, 9.5, 9.9], "r²SCAN+rVV10": [0.03, 0.21, 9.9, 10.3, 10.6], "optB88-vdW": [0.1, 0.27, 9.3, 9.8, 10.2], "RPBE": [-0.05, 0.13, 10.8, 11.0, 11.2], "bonds_at_the_saddle": "Si–I 3.35 Å", "log10_prefactor": 12.2}, {"step": "SiI3* + I* → SiI4*, with no saddle by assumption", "note": "Many starts of SiI4* fell apart as they relaxed on the learned potential PET-MAD, so the simulation lets it split and rejoin with no saddle, beside any path that has one. DFT didn't test that.", "reaction_energy_eV": {"rev-vdW-DF2": 0.56, "r²SCAN+rVV10": 0.56, "optB88-vdW": 0.56, "RPBE": 0.63}}, {"step": "SiI4* → SiI4(g)", "rev-vdW-DF2": [2.56, 2.56, -9.3, -4.7, -1.6], "r²SCAN+rVV10": [2.46, 2.46, -8.3, -3.9, -0.9], "optB88-vdW": [2.56, 2.56, -9.3, -4.8, -1.6], "RPBE": [0.92, 0.92, 8.1, 9.7, 10.7], "log10_prefactor": 17.7}]}, {"dose": "SiH3Cl", "sum": "1/5 Mo5Si3(s) + 6 SiH3Cl(g) → MoSi2(s) + 3 SiCl2(g) + 9 H2(g) + 8/5 Si*", "steps": [{"step": "SiH3Cl(g) → SiH3Cl*", "times": "6", "rev-vdW-DF2": [-1.57, 0.0, 5.0, 5.0, 4.9], "r²SCAN+rVV10": [-1.69, 0.0, 5.0, 5.0, 4.9], "optB88-vdW": [-1.43, 0.0, 5.0, 5.0, 4.9], "RPBE": [-0.9, 0.0, 5.0, 5.0, 4.9]}, {"step": "SiH3Cl* → SiH2Cl* + H*", "times": "6", "rev-vdW-DF2": [0.25, 0.25, 10.6, 11.1, 11.5], "r²SCAN+rVV10": [0.32, 0.32, 9.9, 10.6, 11.0], "optB88-vdW": [0.27, 0.27, 10.5, 11.0, 11.4], "RPBE": [0.29, 0.29, 10.2, 10.8, 11.2], "bonds_at_the_saddle": "Si–H 2.34 Å", "log10_prefactor": 13.4}, {"step": "SiH2Cl* → SiHCl* + H*", "times": "6", "rev-vdW-DF2": [0.09, 0.12, 12.2, 12.3, 12.5], "r²SCAN+rVV10": [0.01, 0.02, 13.0, 13.1, 13.1], "optB88-vdW": [0.2, 0.22, 11.0, 11.4, 11.7], "RPBE": [0.14, 0.14, 11.6, 11.9, 12.1], "bonds_at_the_saddle": "Si–H 2.25 Å", "log10_prefactor": 13.4}, {"step": "SiHCl* → SiCl* + H*", "times": "6", "rev-vdW-DF2": [0.21, 0.21, 10.8, 11.3, 11.6], "r²SCAN+rVV10": [0.2, 0.2, 11.0, 11.4, 11.7], "optB88-vdW": [0.26, 0.26, 10.3, 10.8, 11.2], "RPBE": [0.26, 0.26, 10.3, 10.8, 11.2], "bonds_at_the_saddle": "Si–H 2.40 Å", "log10_prefactor": 13.1}, {"step": "SiCl* → Cl* + Si*", "times": "3", "rev-vdW-DF2": [-0.14, 0.24, 10.0, 10.4, 10.7], "r²SCAN+rVV10": [-0.07, 0.36, 8.7, 9.3, 9.8], "optB88-vdW": [-0.07, 0.27, 9.6, 10.1, 10.5], "RPBE": [0.12, 0.39, 8.4, 9.1, 9.6], "bonds_at_the_saddle": "Si–Cl 2.30 Å", "log10_prefactor": 12.5}, {"step": "1/7 Mo5Si3(s) + Si* → 5/7 MoSi2(s)", "times": "7/5", "reaction_energy_eV": {"rev-vdW-DF2": -0.2, "r²SCAN+rVV10": -0.25, "optB88-vdW": -0.17, "RPBE": -0.26}}, {"step": "SiCl* + Cl* → SiCl2*", "times": "3", "rev-vdW-DF2": [-0.01, 0.41, 8.0, 8.8, 9.3], "r²SCAN+rVV10": [0.02, 0.48, 7.3, 8.2, 8.8], "optB88-vdW": [-0.05, 0.39, 8.2, 9.0, 9.5], "RPBE": [0.03, 0.33, 8.8, 9.5, 9.9], "bonds_at_the_saddle": "Cl–Si 2.25 Å", "log10_prefactor": 12.4}, {"step": "SiCl2* → SiCl2(g)", "times": "3", "rev-vdW-DF2": [2.38, 2.38, -7.2, -3.0, -0.1], "r²SCAN+rVV10": [2.67, 2.67, -10.4, -5.6, -2.3], "optB88-vdW": [2.33, 2.33, -6.7, -2.6, 0.3], "RPBE": [1.65, 1.65, 0.5, 3.3, 5.3], "log10_prefactor": 17.9}, {"step": "2 H* → H2*", "times": "9", "rev-vdW-DF2": [-0.2, 0.04, 13.0, 13.1, 13.1], "r²SCAN+rVV10": [-0.16, 0.1, 13.0, 13.1, 13.1], "optB88-vdW": [-0.27, 0.0, 13.0, 13.1, 13.1], "RPBE": [-0.3, 0.0, 13.0, 13.1, 13.1], "bonds_at_the_saddle": "H–H 1.39 Å", "log10_prefactor": 13.4}, {"step": "H2* → H2(g)", "times": "9", "rev-vdW-DF2": [0.38, 0.38, 11.6, 12.2, 12.5], "r²SCAN+rVV10": [0.45, 0.45, 10.9, 11.5, 12.0], "optB88-vdW": [0.32, 0.32, 12.2, 12.6, 12.9], "RPBE": [0.16, 0.16, 13.0, 13.1, 13.1], "log10_prefactor": 15.5}]}]}, "competing_reactions": {"fastest_steps_of_each_reactant_and_ligand": {"MoI4*": [{"step": "MoI4* → MoI3* + I*, with no saddle by assumption", "values": "as above"}, {"step": "MoI4* → MoI3* + I*", "rev-vdW-DF2": [-0.88, 0.27, 9.9, 10.4, 10.8], "r²SCAN+rVV10": [-0.88, 0.3, 9.7, 10.2, 10.6], "optB88-vdW": [-0.81, 0.27, 10.0, 10.5, 10.9], "RPBE": [-0.79, 0.33, 9.3, 9.9, 10.3], "bonds_at_the_saddle": "Mo–I 3.29 Å", "log10_prefactor": 12.9}, {"step": "MoI4* + Si* → MoI3* + SiI*", "note": "Its top isn't a converged saddle, but is held where a learned potential's was.", "rev-vdW-DF2": [-0.47, 0.46, 7.8, 8.7, 9.3], "r²SCAN+rVV10": [-0.52, 0.5, 7.4, 8.3, 9.0], "optB88-vdW": [-0.47, 0.44, 8.1, 8.9, 9.5], "RPBE": [-0.67, 0.46, 7.9, 8.7, 9.3], "log10_prefactor": 12.8}, {"step": "MoI4* → MoI4(g)", "rev-vdW-DF2": [4.06, 4.06, -23.5, -16.2, -11.1], "r²SCAN+rVV10": [3.8, 3.8, -20.8, -14.0, -9.2], "optB88-vdW": [3.94, 3.94, -22.3, -15.2, -10.2], "RPBE": [2.04, 2.04, -2.1, 1.5, 4.0], "log10_prefactor": 19.5}], "SiH3Cl*": [{"step": "SiH3Cl* → SiH2Cl* + H*", "values": "as above"}, {"step": "SiH3Cl* → SiH3* + Cl*", "rev-vdW-DF2": [0.08, 0.22, 10.4, 10.8, 11.0], "r²SCAN+rVV10": [0.09, 0.23, 10.2, 10.6, 10.9], "optB88-vdW": [0.13, 0.24, 10.1, 10.6, 10.9], "RPBE": [0.23, 0.29, 9.6, 10.1, 10.5], "bonds_at_the_saddle": "Si–Cl 2.63 Å", "log10_prefactor": 12.7}, {"step": "SiH3Cl* → SiH3Cl(g)", "rev-vdW-DF2": [1.57, 1.57, 0.6, 3.4, 5.3], "r²SCAN+rVV10": [1.69, 1.69, -0.7, 2.4, 4.5], "optB88-vdW": [1.43, 1.43, 2.0, 4.6, 6.4], "RPBE": [0.9, 0.9, 7.8, 9.3, 10.4], "log10_prefactor": 17.2}]}, "the_precursor_alone": {"about": "One dose and purge of the precursor on the clean face at 400 °C, in rev-vdW-DF2's simulation.", "gases_given_off_less_taken_up_per_nm2": {"I2(g)": 13000, "MoI4(g)": -6600, "I(g)": 5.2, "SiI4(g)": 2.6, "MoI3(g)": 0.012}, "left_on_each_nm2": {"I*": 5.8}, "one_of_its_routes": "MoI4(g) → Mo(s) + 2 I2(g)", "steps": [{"step": "MoI4(g) → MoI4*", "values": "as above"}, {"step": "MoI4* → MoI3* + I*, with no saddle by assumption", "values": "as above"}, {"step": "MoI3* → MoI2* + I*", "values": "as above"}, {"step": "MoI2* → MoI* + I*", "values": "as above"}, {"step": "MoI* → Mo* + I*", "values": "as above"}, {"step": "2 I* → I2(g)", "times": "2", "note": "No minimum was found for I2*, whose pieces stand for it.", "rev-vdW-DF2": [2.89, 2.89, -14.8, -9.5, -5.9], "r²SCAN+rVV10": [3.02, 3.02, -16.2, -10.7, -6.9], "optB88-vdW": [2.9, 2.9, -14.9, -9.6, -6.0], "RPBE": [2.05, 2.05, -5.8, -2.2, 0.4], "log10_prefactor": 15.8}, {"step": "Mo* → Mo(s)", "values": "as above"}]}, "by_thermodynamics": {"about": "Each reactant's most favourable overall reaction by itself or with the film, whatever its rate, among the calculated solids and this network's gases, by rev-vdW-DF2's free energy at 300 °C.", "MoI4": {"reaction": "3/4 Mo3Si(s) + MoI4(g) → 1/4 Mo5Si3(s) + 2 MoI2(s)", "electronic energy, and free energy at 200, 300 and 400 °C with each gas at 1 bar, in eV": {"rev-vdW-DF2": [-2.58, -1.39, -1.16, -0.93], "r²SCAN+rVV10": [-2.49, -1.3, -1.07, -0.84], "optB88-vdW": [-2.72, -1.53, -1.3, -1.07], "RPBE": [-0.89, 0.3, 0.53, 0.76]}, "agreement": "The functionals disagree on the sign at 300 °C, where they differ by up to 1.83 eV, or 180% of its mean size."}, "SiH3Cl": {"reaction": "15/16 Mo3Si(s) + SiH3Cl(g) → 9/16 Mo5Si3(s) + 1/4 SiCl4(g) + 3/2 H2(g)", "electronic energy, and free energy at 200, 300 and 400 °C with each gas at 1 bar, in eV": {"rev-vdW-DF2": [-0.74, -1.08, -1.14, -1.2], "r²SCAN+rVV10": [-0.75, -1.09, -1.15, -1.21], "optB88-vdW": [-0.6, -0.94, -1.0, -1.06], "RPBE": [-0.57, -0.91, -0.97, -1.04]}, "agreement": "The functionals agree on the sign at 300 °C, where they differ by up to 0.18 eV, or 17% of its mean size."}}, "decomposition_in_the_gas": {"method": "Single points in Gaussian bases in our DFT code, on PBE0-D3(BJ) structures, for the single steps that a search with the learned potential OrbMol-v2 found likeliest. Saddles have transition-state theory's rates, and bonds that break without one a ceiling, from rejoining at every collision. The rates are for 10 Pa of the vapour in 100 Pa of N2, and are forward ones alone, so less is lost where the products rejoin. Surfaces, chains and routes of several steps aren't counted, and can be far faster. Against 5 measured rates of silanes' and aluminium alkyls' eliminations at high pressure, the rates were off by a mean factor of 18.1 in ωB97M-V, 19.8 in PBE0-D3(BJ) and 86.0 in r²SCAN-D4. As free-energy barriers, in ωB97M-V, 8 differences between them of over 0.2 eV (0.68 on average) were 29% off, and 100% had the right sign. So ωB97M-V missed our pass mark (tenfold, with differences under 50% off and 85% right in sign). No transition metal's rate was checked, nor the slowing at low pressure. These rates aren't in the simulation.", "MoI4": {"fastest_at_400_°C": "MoI4 → MoI3 + I", "doubts": ["Some of these results are doubtful; see the notes after them."], "log10 of a ceiling on the calculated channels' forward rate per second at 200, 300 and 400 °C": {"ωB97M-V": [-5.8, -2.7, -0.6], "PBE0-D3(BJ)": [-8.7, -5.0, -2.5], "r²SCAN-D4": [-10.2, -6.2, -3.5], "ωB97M(2)": [-9.8, -5.8, -3.2], "CCSD(T)": [-8.4, -4.8, -2.3]}, "notes_on_the_results": {"doubts": ["ωB97M-V's energy of MoI4 → MoI3 + I is 27 kJ/mol below CCSD(T)'s 251 (both electronic), so the main value is unsure."]}}, "SiH3Cl": {"fastest_at_400_°C": "SiH3Cl → SiHCl + H2", "log10 of the calculated channels' forward rate per second at 200, 300 and 400 °C": {"ωB97M-V": [-16.1, -11.2, -7.7], "PBE0-D3(BJ)": [-14.9, -10.2, -6.9], "r²SCAN-D4": [-14.4, -9.8, -6.6], "ωB97M(2)": [-17.2, -12.1, -8.5], "CCSD(T)": [-16.5, -11.5, -8.0]}}}}, "simulated_growth": {"about": "Simulated every 25 °C. Growth is the metal's atoms a nm² in the last cycle, and counts from 0.15. It's unlimited, as in chemical vapour deposition, if it's over 30 or if a dose of the precursor by itself still deposits over a quarter as much after 200 to 1,900 s of it, on the shared steps, which lack any traps or routes that this cycle's add. That deposit may then still be changing, by tenfold or more. What one reactant deposits otherwise is named at about that share, and etching is a net loss of the metal. Such rates assume an endless supply of gas. Self-limited growth needn't be saturated, since the cycle may clear the residues that stop a reactant by itself. A window is where growth is self-limited, the metal's share of the deposit is within 9 at.% of the film's, the precursor doesn't go on depositing with its residues, and no foreign solid is named. One is named only if it's favoured at the end of every dose (in unlimited growth, of the precursor's), among the elements and the incomplete set of compounds, nearly all binary, that were calculated. The face also has to hold over one atom a nm² of each of its foreign elements, even if only in whole ligands, so a solid may be favoured within a window too. Of several, the one that gains most for each of its atoms is named, though another may be more stable. Where the cycles swing, and no solid passes that test in all of them, one that passes it in over half of them is named. All four functionals put every checked deposition from a halide, a carbonyl or RuO4 too far uphill, by about half of its enthalpy's mean size, so a lack of growth, or etching, may be false even where they agree.", "doubt": "Any metal from the precursor by itself grows at this compound face's rates, though it would soon cover the face, so such growth may be false. MoI3 leaves as fast as its vapour pressure in the model allows at 425 to 450 °C in r²SCAN+rVV10. That rate is an upper bound, and the pressure can be several powers of ten off, so any etching, onset or end of growth there is unsure. In rev-vdW-DF2 MoI4's dose is over 10,000 times its vapour pressure at 50 to 75 °C, so it would probably just condense there. The model doesn't let it, so any growth there may be false. In rev-vdW-DF2 at 150 to 275 °C a dose converts or removes nearly all of the main solid in the one layer within reach, so with a deeper reach it might go on.", "rev-vdW-DF2": {"°C": [100, 150, 200, 250, 300, 350, 400], "Mo in a cycle": [7.1, 14, 20, 57, 320, 1600, 6600], "Si in a cycle": [14, 28, 40, 110, 640, 3200, 13000], "Mo from the precursor alone": [0, 0.18, 3.6, 41, 300, 1600, 6600]}, "r²SCAN+rVV10": {"outcomes": {"50 to 100 °C": "no growth of Mo3Si", "125 to 175 °C": "self-limited growth, off the film's composition", "200 to 275 °C": "self-limited growth, off the film's composition; a dose converts or removes nearly all of the main solid within reach, so the amounts may depend on that assumed depth", "300 to 350 °C": "unlimited growth, off the film's composition, with solid MoI2 favoured; a dose converts or removes nearly all of the main solid within reach, so the amounts may depend on that assumed depth", "375 to 425 °C": "unlimited growth, off the film's composition, with solid MoI2 favoured", "450 to 650 °C": "unlimited growth, off the film's composition"}, "°C": [100, 150, 200, 250, 300, 350, 400], "Mo in a cycle": [0.051, 0.75, 15, 18, 26, 80, 350], "Si in a cycle": [0.1, 1.5, 30, 36, 52, 160, 690], "Mo from the precursor alone": [0, 0.006, 0.054, 1.2, 10, 64, 330], "at_100_°C_where_the_cycles_give_no_growth": {"left_on_each_nm2": {"Si*": 17, "MoI3*": 1.8, "MoI2*": 0.73, "SiCl*": 0.58}, "most_limiting_step": "MoI* → Mo* + I*, in the dose and purge of MoI4. Its barrier on the bare face is 0.95 eV. Made ten times faster both ways, it raises the growth a few cycles later from 0.051 to 0.11, the most of 12 tried that pile up no residue. Over the last 20 of 200 more cycles the mean growth is 0.11 with that haste, and 0.051 without. It makes a bare adatom, which real growth may not need."}}, "optB88-vdW": {"outcomes": {"50 to 125 °C": "self-limited growth, off the film's composition", "150 to 225 °C": "self-limited growth, off the film's composition; a dose converts or removes nearly all of the main solid within reach, so the amounts may depend on that assumed depth", "250 to 300 °C": "unlimited growth, off the film's composition, with solid MoI2 favoured; a dose converts or removes nearly all of the main solid within reach, so the amounts may depend on that assumed depth", "325 to 450 °C": "unlimited growth, off the film's composition, with solid MoI2 favoured", "475 to 650 °C": "unlimited growth, off the film's composition"}, "°C": [100, 150, 200, 250, 300, 350, 400], "Mo in a cycle": [7.0, 14, 18, 33, 150, 760, 3200], "Si in a cycle": [14, 27, 35, 67, 300, 1500, 6500], "Mo from the precursor alone": [0, 0.056, 1.3, 17, 130, 740, 3200]}, "RPBE": {"outcomes": {"50 °C": "no growth of Mo3Si", "75 to 100 °C": "self-limited growth, off the film's composition", "125 to 150 °C": "self-limited growth, off the film's composition; a dose converts or removes nearly all of the main solid within reach, so the amounts may depend on that assumed depth", "175 to 225 °C": "unlimited growth, off the film's composition; a dose converts or removes nearly all of the main solid within reach, so the amounts may depend on that assumed depth", "250 to 650 °C": "unlimited growth, off the film's composition"}, "°C": [100, 150, 200, 250, 300, 350, 400], "Mo in a cycle": [3.6, 15, 41, 260, 1500, 6000, 18000], "Si in a cycle": [7.3, 31, 82, 520, 2900, 12000, 36000], "Mo from the precursor alone": [0.064, 2.2, 27, 240, 1500, 6100, 18000], "where_the_layer_swings_from_cycle_to_cycle_so_that_the_last_ones'_mean_is_given": "75 °C", "at_50_°C_where_the_cycles_give_no_growth": {"left_on_each_nm2": {"MoI*": 5.0, "SiI*": 4.2, "Si*": 4.2, "MoI2*": 0.13}, "most_limiting_step": "MoI* → Mo* + I*, in the dose and purge of SiH3Cl. Its barrier on the bare face is 0.99 eV. Made ten times faster both ways, it raises the growth a few cycles later from 0.12 to 0.96, the most of 13 tried that pile up no residue. Over the last 20 of 200 more cycles the mean growth is 0.96 with that haste, and 0.12 without. It makes a bare adatom, which real growth may not need."}}, "rev-vdW-DF2, if every adsorbate crowds every other": {"50 °C": "no growth of Mo3Si", "75 to 175 °C": "self-limited growth, off the film's composition", "200 °C": "unlimited growth, off the film's composition", "225 to 650 °C": "no growth of Mo3Si"}, "rev-vdW-DF2, if a metal atom can join or leave the film with one halogen, as at a kink": {"50 to 75 °C": "self-limited growth, off the film's composition", "100 °C": "unlimited growth, off the film's composition, with solid MoI2 favoured; a dose converts or removes nearly all of the main solid within reach, so the amounts may depend on that assumed depth", "125 to 425 °C": "unlimited growth, off the film's composition, with solid MoI2 favoured", "450 to 650 °C": "unlimited growth, off the film's composition"}}, "one_simulated_cycle": {"about": "Cycle 4 of rev-vdW-DF2's simulation at 125 °C, on each nm². Only the largest amounts are given.", "doses": [{"dose": "MoI4", "gases_given_off_less_taken_up": {"MoI4(g)": -8.2, "SiI4(g)": 4.3, "SiI2(g)": 4.1}, "left_after_its_purge": {"SiI3*": 2.5, "MoI3*": 2.1, "MoI2*": 0.35, "SiI2*": 0.067}, "change_in_solids": {"MoSi2(s)": 1.4, "Mo5Si3(s)": 1.3}}, {"dose": "SiH3Cl", "gases_given_off_less_taken_up": {"H2(g)": 71, "SiH3Cl(g)": -50, "SiCl2(g)": 17, "SiHCl3(g)": 3.2, "SiH2Cl2(g)": 1.9, "SiI4(g)": 0.88, "SiClI3(g)": 0.67}, "left_after_its_purge": {"Si*": 18, "MoI3*": 2.2, "MoI2*": 0.13, "I*": 0.075}, "change_in_solids": {"MoSi2(s)": 6.7, "Mo5Si3(s)": -1.3}}]}, "simulated_window_up_to_400_°C": {"rev-vdW-DF2": "none", "r²SCAN+rVV10": "none", "optB88-vdW": "none", "RPBE": "none", "agreement": "No functional has one.", "rev-vdW-DF2, if every adsorbate crowds every other": "none", "rev-vdW-DF2, if a metal atom can join or leave the film with one halogen, as at a kink": "none", "self-limited growth, without the window's other conditions": {"rev-vdW-DF2": "50 to 200 °C", "r²SCAN+rVV10": "125 to 275 °C", "optB88-vdW": "50 to 225 °C", "RPBE": "75 to 150 °C"}}}